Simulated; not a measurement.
{"formula": "Na2AgSb", "space_group": "Cmcm", "property": "Seebeck coefficient against doping and temperature", "of": {"carriers": "electrons"}, "method": {"name": "Boltzmann equation at a constant relaxation time, on r²SCAN's bands with spin–orbit coupling and without rVV10", "program": "The DFT code and BoltzTraP2 26.3.1", "known_error": "In our tests on 18 doped crystals with gaps under 1 eV in r²SCAN, it missed 76 measured coefficients by 24 μV/K in the median, and nine in ten by under 100."}, "notes": ["BoltzTraP2 interpolated the bands from 327 k-points that symmetry leaves distinct, and misses further points near the edges by about 1 meV.", "Each mass is that of one parabolic band with as many electrons and the same conductivity or Seebeck coefficient. Those are of the electrons alone, and count the undoped crystal's own among them.", "The values without an axis are for grains of all orientations side by side.", "While one sign of carrier conducts, the coefficient depends on how the relaxation time changes with energy, and not on its length. The second set of values has scattering in proportion to the density of states, which in doped crystals missed measurements by more, nearly always falling short, and sometimes had the wrong sign.", "Doping only moves the Fermi level in the static crystal's bands, which is crude at 10²¹ per cm³. Phonon drag and polarons are left out, and whether the crystal can be so doped or so heated isn't calculated.", "The remaining notes are on the crystal's structure and ground state.", "Without spin–orbit coupling, a narrow gap in r²SCAN+rVV10 of a compound of Sb, Te, Hg or Tl can be too wide as well as too narrow."], "caution": "Some of these results are doubtful; see the notes after them.", "structure": {"cell": {"a": 9.162, "b": 7.866, "c": 5.701}, "sites": [["Na", "8g", 0.1776, 0.3509, 0.25], ["Ag", "4a", 0, 0, 0], ["Sb", "4c", 0, 0.7084, 0.25]], "relaxed_in": "r²SCAN+rVV10", "starting_structure": "a measured one from the Crystallography Open Database"}, "values": {"net_doping_per_cm3": [1e+18, 1e+19, 1e+20, 1e+21], "seebeck_coefficient_microvolt_per_K": {"300 K": [-427, -242, -107, -30], "600 K": [-552, -357, -181, -60], "900 K": [-477, -419, -233, -88]}, "seebeck_coefficient_with_scattering_by_density_of_states_microvolt_per_K": {"300 K": [-345, -164, -62, -4], "600 K": [-463, -271, -116, -18], "900 K": [-457, -335, -160, -36]}, "seebeck_coefficient_by_axis_microvolt_per_K": {"a": {"300 K": [-439, -250, -104, -20], "600 K": [-552, -356, -177, -44], "900 K": [-455, -412, -224, -74]}, "b": {"300 K": [-402, -217, -95, -24], "600 K": [-525, -331, -163, -48], "900 K": [-505, -395, -212, -74]}, "c": {"300 K": [-459, -273, -120, -37], "600 K": [-579, -383, -198, -71], "900 K": [-465, -441, -252, -99]}}, "conductivity_over_relaxation_time_1e18_per_ohm_m_s": {"300 K": [0.065, 0.64, 6.6, 64], "600 K": [0.066, 0.66, 6.7, 62], "900 K": [0.089, 0.66, 6.6, 61]}, "conductivity_over_relaxation_time_by_axis_1e18_per_ohm_m_s": {"a": {"300 K": [0.037, 0.37, 4.0, 34], "600 K": [0.039, 0.39, 4.0, 32], "900 K": [0.053, 0.39, 3.8, 30]}, "b": {"300 K": [0.097, 0.91, 7.4, 53], "600 K": [0.079, 0.78, 7.1, 51], "900 K": [0.091, 0.7, 6.6, 49]}, "c": {"300 K": [0.061, 0.63, 8.4, 100], "600 K": [0.079, 0.8, 9.0, 100], "900 K": [0.12, 0.9, 9.4, 100]}}, "undoped_seebeck_coefficient_microvolt_per_K": {"600 K": -197, "900 K": -200}, "undoped_seebeck_coefficient_with_scattering_by_density_of_states_microvolt_per_K": {"600 K": -339, "900 K": -340}, "undoped_seebeck_coefficient_by_axis_microvolt_per_K": {"a": {"600 K": 3, "900 K": -163}, "b": {"600 K": -628, "900 K": -343}, "c": {"600 K": -36, "900 K": -131}}, "undoped_conductivity_over_relaxation_time_1e18_per_ohm_m_s": {"600 K": 0.0016, "900 K": 0.053}, "undoped_conductivity_over_relaxation_time_by_axis_1e18_per_ohm_m_s": {"a": {"600 K": 0.0012, "900 K": 0.033}, "b": {"600 K": 0.0014, "900 K": 0.048}, "c": {"600 K": 0.0023, "900 K": 0.079}}, "undoped_carriers_of_each_sign_per_cm3": {"600 K": 1.5e+16, "900 K": 5.4e+17}, "fermi_level_above_the_conduction_band_bottom_eV": {"300 K": [-0.06, 0.01, 0.12, 0.42], "600 K": [-0.18, -0.06, 0.1, 0.41], "900 K": [-0.31, -0.15, 0.05, 0.39]}, "conductivity_mass_in_electron_masses": {"300 K": [0.44, 0.44, 0.43, 0.44], "600 K": [0.43, 0.43, 0.42, 0.45], "900 K": [0.43, 0.43, 0.42, 0.47]}, "seebeck_mass_in_electron_masses": {"300 K": [0.59, 0.63, 0.84, 1.0], "600 K": [0.79, 0.8, 0.88, 1.0], "900 K": [0.88, 0.88, 0.92, 1.0]}, "highest_power_factor_over_relaxation_time_1e10_W_per_m_K2_s": {"300 K": 8.1, "600 K": 26, "900 K": 49}, "doping_at_that_power_factor_per_cm3": {"300 K": 2e+20, "600 K": 3e+20, "900 K": 5e+20}, "seebeck_coefficient_at_that_power_factor_microvolt_per_K": {"300 K": -77, "600 K": -110, "900 K": -121}, "with_a_coefficient_of_at_least_100_microvolt_per_K": {"highest_power_factor_over_relaxation_time_1e10_W_per_m_K2_s": {"300 K": 7.7}, "doping_at_that_power_factor_per_cm3": {"300 K": 1e+20}, "seebeck_coefficient_at_that_power_factor_microvolt_per_K": {"300 K": -102}}, "gap_of_these_bands_eV": 0.82}, "ground_state": {"method": "r²SCAN+rVV10", "program": "dft", "energy_above_hull_meV_per_atom": 0, "magnetic_order": "none"}, "notes_on_the_results": {"notes": ["The undoped crystal's own electrons and holes change the coefficient by 10 μV/K or more up to 10¹⁸ per cm³ at 900 K, and the second set's often at heavier doping and lower temperature too. Those values hang on the gap, and on giving electrons and holes the same relaxation time. r²SCAN usually makes a gap too narrow. HSE06 gives these bands a gap of 0.99 eV.", "The bands have a gap of 0.82 eV, against a gap of 0.86 eV without spin–orbit coupling.", "Within 0.3 eV of their bottom, the conduction bands have minima at Γ (one valley), at Γ (one valley, 0.07 eV higher) and at the zone-boundary point k = (1, 0, 0) (one valley, 0.15 eV higher). Here k is in the reciprocal axes of the conventional cell. Valleys with a barrier of under 15 meV between them count as one.", "The undoped values hang on the gap, and the coefficient above all on the assumption that electrons and holes have the same relaxation time. At 600 K they hold only for a perfect crystal, since a real one's defects can outnumber so few carriers. At 300 K the gap is too wide for the sums to give them.", "The highest power factor is sought among the dopings of 10¹⁷ to 10²¹ per cm³ that give the coefficient the carriers' own sign, and leave the Fermi level within 0.5 eV of the gap. At 300 K its coefficient is under 100 μV/K in size, so the carriers' own conduction of heat would leave a poor thermoelectric.", "The remaining notes are on the crystal's structure and ground state.", "Learned potentials relaxed some other structures of this formula and put them higher, and DFT didn't calculate them, so one may still be lower."]}, "run_times": {"this_property": ["r²SCAN single point, 2 runs (8 atoms): 4 s (48 k-points) and 9 s (180 k-points) on 4 vCPUs (AMD EPYC).", "r²SCAN single point with band energies, 2 runs (8 atoms, 120 k-points): 14 s (bands at 53 k-points) and 17 s (bands at 118 k-points) on 4 vCPUs (AMD EPYC).", "r²SCAN+SOC single point with band energies, 4 runs (8 atoms, 96 k-points): from 7 s (bands at 15 k-points) to 23 s (bands at 162 k-points) on 16 vCPUs (Intel Xeon), summing to 68 s.", "BoltzTraP2, band interpolation and Boltzmann transport (8 atoms, 8 bands, 327 irreducible k-points): 10 s on 4 vCPUs (Intel Xeon).", "BoltzTraP2, band interpolation and search for valleys (8 atoms, 8 bands, 327 irreducible k-points): 9 s on 4 vCPUs (Intel Xeon).", "Together these used 22 vCPU-minutes."]}}